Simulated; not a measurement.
{"formula": "PdPtAuB", "space_group": "R3m", "property": "optical response and colour of a metal", "method": {"name": "r²SCAN", "program": "dft", "known_error": "In our tests on 21 metals, its reflectance near 633 nm missed the measured one by 4 percentage points in the median, but by 19 to 28 in copper, TiN and AuAl₂, and in an earlier test by 38 in VN."}, "notes": ["The spectrum is that of independent particles, without local fields or spin–orbit coupling. The free electrons' damping isn't calculated, but taken as 0.1 eV. The transitions between bands are smeared by 0.1 eV, and their lifetimes, which would smooth peaks and dips, are left out.", "A reflectance is a flat surface's at normal incidence, and the colour is that of its mirror reflection in daylight. They and ε are means over polarisations. The film is free-standing and has that mean ε, and the sunlight is AM1.5G. The sphere is far smaller than the wavelength, and a value for a range is a mean over photon energy.", "r²SCAN puts the filled d bands of Au too high, so any transitions from them begin too low, in a true metal by some tenths of an eV.", "The lowest plasmon is taken as the first energy at which ε₁ rises through zero with an ε₂ under 2, or under 5 if that zero is sharp. The strongest peak of energy loss can lie far higher. Over 8 eV ε₁ often grazes zero, so the plasmon can be many eV wide, and another zero could have counted. Its energy hasn't been tested against measurement."], "structure": {"cell": {"a": 3.222, "c": 19.247}, "sites": [["Pd", "3a", 0, 0, 0], ["Pt", "3a", 0, 0, 0.2212], ["Au", "3a", 0, 0, 0.7765], ["B", "3a", 0, 0, 0.6042]], "relaxed_in": "r²SCAN", "starting_structure": "a calculated one from the Alexandria database"}, "values": {"unscreened_plasma_energy_of_free_electrons_eV": 4.76, "least_unscreened_plasma_energy_over_polarisations_eV": 4.07, "polarisation_of_plasmon_and_onset": "along c", "lowest_plasmon_eV": 21.21, "interband_onset_eV": null, "reflectance_percent": {"450 nm": 47, "550 nm": 51, "633 nm": 58, "650 nm": 60}, "permittivity_at_633_nm": {"ε1": -4.1, "ε2": 19}, "interband_ε2": {"0.5 eV": 22, "0.75 eV": 9.5, "1 eV": 24, "1.25 eV": 32, "1.5 eV": 30, "2 eV": 18, "3 eV": 12, "5 eV": 7.8}, "plasmonic_quality_−ε1/ε2_at_633_nm": 0.22, "colour_CIELAB": {"L*": 77, "a*": 3, "b*": 5, "C*": 6}, "sunlight_absorbed_by_an_opaque_piece_percent": 42, "daylight_through_a_10_nm_film_percent": 27, "width_of_hyperbolic_range_eV": 0.29, "absorption_of_a_small_sphere_in_water_um2_per_um3": {"400 to 700 nm": 19, "700 to 1350 nm": 4.2}, "mean_interband_ε2_from_800_to_2500_nm": 23}, "ground_state": {"method": "r²SCAN", "program": "dft", "energy_above_hull_meV_per_atom": 71, "magnetic_order": "none"}, "notes_on_the_results": {"notes": ["The free electrons' plasma energy is 4.76 eV (4.1 across c and 5.9 along c). The plasmon is given for light polarised along c, where the crystal conducts best. That polarisation's ε₁ first rises through zero at 2.41 eV, but with an ε₂ of 8.9 that is too damped to count as a plasmon. The lowest zero that is sharp, or has little loss, is the plasmon at 21.21 eV.", "Up to 8 eV, the mean ε₂ of the transitions between bands has local peaks of 32 at 1.2 eV and 8.9 at 5.5 eV. For light polarised along c, the ε₂ of the transitions between bands is already over 1 at 0.3 eV, the lowest energy that is looked at, so no onset is given. A clear window, in which it stays under 1 just above the plasmon, is looked for only where the plasmon lies under 5 eV.", "Between 0.5 and 5 eV, a small sphere of it in water absorbs with its most prominent peak at 3.99 eV, where its cross-section for each volume is 44 μm² per μm³ and ε is −0.62 + 7.5i for the polarisation that absorbs most. The sphere's plasmon needs ε₁ near −3.5 and a small ε₂.", "From 0.72 eV to 1.01 eV the crystal is hyperbolic: ε₁ is negative for one polarisation and positive for another, and in both larger in size than ε₂. The loss matters least at 0.80 eV, where ε is 20 + 9.8i across c and −51 + 24i along c. Its lower end is set by the positive ε₁, and just beyond it ε is 8.0 + 8.8i across c. Its upper end is set by the positive ε₁, and just beyond it ε is 31 + 32i across c."]}, "run_times": {"this_property": ["r²SCAN single point with independent-particle optics (4 atoms, 1,323 k-points, 59 bands, k·p interpolation between the k-points): 44 s on 4 vCPUs (AMD EPYC)."]}}